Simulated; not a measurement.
{"formula": "Y5Sn3", "space_group": "P6_3/mcm", "property": "surface energy and work function", "of": {"face": "(1 0 -1 1)", "termination": "Y, with Sn at 0.67 Å beneath it as cut"}, "method": {"name": "r²SCAN on a slab", "program": "dft", "known_error": "In our r²SCAN tests on four faces of Fe and Ni, work functions were 0.25 to 1.0 eV too low, and Fe's mean surface energy matched measurement; other magnets' are untested."}, "notes": ["The slab was started in the crystal's magnetic order, and no other was tried at the face.", "The surface stress is rough: in our test on one face of a metal, it went from 0.8 to 1.9 N/m with the mesh and the thickness.", "The cut parts a slightly buckled plane of atoms, and a face that ends in the whole plane can have very different values.", "The cut breaks 19.7 Y–Sn (3.08 to 3.57 Å) and 19.7 Y–Y (3.30 to 3.94 Å) bonds per nm², for the two new faces together.", "The slab is bare and stoichiometric. A learned potential (PET-OMat) chose its cut and starting positions, from which r²SCAN relaxed it. A reconstruction may have been missed, and no other thickness was tried.", "The values leave out spin–orbit coupling."], "caution": "The crystal's structure or ground state is in some doubt; see the notes after the results.", "structure": {"cell": {"a": 8.956, "c": 6.595}, "sites": [["Y", "4d", "1/3", "2/3", 0], ["Y", "6g", 0.24, 0, 0.25], ["Sn", "6g", 0.6059, 0, 0.25]], "relaxed_in": "r²SCAN", "starting_structure": "a measured one from the Crystallography Open Database", "slab": {"atoms": 48, "thickness_A": 15.1, "surface_cell": {"a": 8.96, "b": 11.12, "gamma": 66.3}}}, "values": {"surface_energy_J_per_m2": 1.22, "work_function_eV": 3.09, "tensile_surface_stress_averaged_over_directions_N_per_m": 0.7, "outer_atoms_move_out_from_slab_middle_A": {"Y": -0.45}}, "ground_state": {"method": "r²SCAN", "program": "dft", "energy_above_hull_meV_per_atom": 0, "magnetic_order": "ferromagnetic", "kind_of_order_is_decided_in_this_method": false}, "notes_on_the_results": {"notes": ["Another cut of this face gives 1.16 J/m².", "The remaining notes are on the crystal's structure and ground state.", "The magnetic order is undecided, since the lowest states are too close to rank with confidence. DFT often gives a metal weak moments that the real one lacks, so this one's may not be real."]}, "run_times": {"this_property": ["The learned potential PET-OMat, first guess at the structure, which DFT may not use (16 atoms): 9 s on 4 vCPUs (AMD EPYC).", "The learned potential PET-OMat, screening and relaxations of candidate slabs, 3 runs (at most 96 atoms): from 49 s (1 face) to 2.5 min (12 faces) on 16 vCPUs (AMD EPYC), summing to 4.3 min.", "r²SCAN relaxation in a fixed cell, 6 runs (spin-polarised, cell with vacuum): from 61 s (32 atoms, 25 k-points, 5 steps) to 10 min (48 atoms, 20 k-points, 5 steps) on 16 vCPUs, summing to 30 min.", "r²SCAN single point, 12 runs (spin-polarised): from 54 s (16 atoms, 490 k-points) to 7.3 min (48 atoms, 35 k-points, cell with vacuum) on 16 vCPUs (AMD EPYC), summing to 35 min.", "Together these used 18 vCPU-hours.", "These runs were for 6 cuts of its faces together."]}}